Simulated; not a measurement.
{"material": "amorphous SiO₂/largely crystalline HfO₂ with an oxide layer of 75% Ac and 25% Ce", "family": "dipole layers between amorphous silica and largely crystalline hafnia", "design": {"dopant": "Ac", "codopant": "Ce", "share": 25}, "added_cations_1e14_per_cm2": {"Ac": 5.44, "Ce": 1.81}, "method": "Learned potentials made this structure. NEP89 quenched the two films, and PET-MAD relaxed them, and then, with every mass set to 25 u, melted the middle of the stack at 5000 K, held it at 3200 K for 4.5 ps, cooled it to 1400 K in 9 ps and then to 100 K, and relaxed it. r²SCAN at 500 eV (PAW, Γ point, dipole correction) then relaxed it for up to 12 steps, towards 0.12 eV/Å. Atoms tagged 0 stayed where the potentials put them, and those tagged 2 moved as one body. The undoped stacks' and crystalline oxides' values were calculated beforehand in the DFT code, with the same PAW files. A threshold shift is the vacuum step of a blank, which is the same stack with a layer of HfO₂, less this stack's.", "check_against_measurements": "This method missed its check: for six elements, differences between mean shifts were 0.32 V off, where 0.25 was allowed and predicting no change gives 0.44. That supports a large change's direction, and not its size. The other quantities are unchecked. No measured shift was compared for Ac. No measured shift was compared for Ce.", "limits": "There is no silicon channel, gate metal or fixed charge, and the layer was put at the interface by hand. The potentials have no explicit long-range electrostatics. PET-MAD's energies favour large dipoles more than r²SCAN's do, so it probably exaggerates differences between layers. The slab's free faces can set its gap. The melt's height is fixed by an assumed volume for each oxide, which the added thickness mostly repeats.", "note": "This is one small glass. Its step scatters from glass to glass by 0.6 to 1.2 V, depending on the layer, so only the mean of many is a prediction. A state's shares are as the DFT code divides it among the atoms, and another division would give other shares.", "zero_of_the_shifts": "The blank only adds HfO₂ to HfO₂, which should shift nothing, yet its vacuum step lies 0.26 ± 0.05 V from that of the stack with no layer, for an unknown cause. So the zero of these shifts is unsure by about that much, and those from the blank were mostly more negative than the measured ones.", "threshold_shift_of_all_cells_V": {"mean": -0.518, "standard_error": 0.067, "cells": 126, "mean_from_the_stack_with_no_layer": -0.249}, "r2SCAN": {"vacuum_step_hafnia_less_silica_eV": -0.586, "slab_gap_eV": 2.121, "highest_filled_state_shares": {"O": 0.95, "Si": 0.0, "Hf": 0.04, "Ce": 0.0, "Ac": 0.0}, "lowest_empty_state_shares": {"O": 0.03, "Si": 0.0, "Hf": 0.0, "Ce": 0.97, "Ac": 0.0}, "threshold_shift_V": -0.469, "largest_force_left_eV_per_angstrom": 0.063, "dopants": {"Ac": {"effective_coordination_number": 5.89, "oxygen_bond_angstrom": 2.524, "share_of_its_oxygens_on_Si": 0.52, "share_of_its_oxygens_on_Hf": 0.44}, "Ce": {"effective_coordination_number": 3.44, "oxygen_bond_angstrom": 2.082, "share_of_its_oxygens_on_Si": 0.62, "share_of_its_oxygens_on_Hf": 0.0}}, "Si_O_Si_bridges": 41, "oxygens_on_one_Si": 14, "O_O_bonds": 0}, "structure_from_the_learned_potentials": {"cell_angstrom": [10.5, 10.5, 30.0], "elements": "O Si O O O Si Si Si Si O O Si O O Si O O Si O O O Si O O O O O Si Si Si O O O O O Si O Si O Si O O O Si Si O O O Si Si O O Si O Si O O O O O O Si O O Si O O O O O O Si Hf O O Hf O Hf O Hf O O Hf O Hf O O O O O Hf Hf Hf O O Hf O O O Hf O Hf O Hf O O O O Hf Hf Hf Hf O Hf O O O Hf O O O O O Hf O Hf O O O O Hf O O O O Hf O O O O O Hf O O O Ce Ce O O O O O O Ac O Ac Ac Ac Ac O O O O Ac O", "tags": "000101101000011110101101111000110100010111000001100111101000011001010111222211211122221111112221221122221111221112222112212122111112211121222211111111111111111111111", "positions_angstrom": [[9.705, 2.914, 5.363], [5.353, 4.503, 6.774], [2.316, 9.972, 5.888], [6.298, 3.751, 10.724], [0.91, 6.389, 7.703], [10.165, 4.285, 13.025], [7.286, 10.155, 10.369], [0.956, 6.766, 6.104], [6.205, 4.247, 15.675], [6.154, 0.969, 7.969], [7.594, 1.298, 5.801], [10.492, 2.656, 8.513], [0.578, 3.699, 7.418], [7.14, 8.928, 9.349], [2.33, 1.412, 9.985], [2.247, 5.06, 9.936], [1.604, 7.684, 9.825], [9.18, 1.547, 6.139], [5.621, 0.007, 10.354], [6.654, 5.392, 6.394], [3.349, 4.542, 12.443], [5.714, 9.731, 15.905], [1.204, 1.643, 8.891], [10.14, 9.378, 10.309], [8.686, 4.956, 12.575], [8.044, 0.989, 10.033], [9.797, 2.097, 16.87], [7.882, 5.614, 7.4], [3.874, 9.891, 6.424], [2.011, 6.292, 8.889], [4.967, 4.719, 14.636], [6.29, 6.348, 9.957], [5.508, 2.968, 6.257], [7.664, 4.42, 14.949], [10.183, 0.298, 5.79], [0.75, 9.684, 6.353], [4.953, 0.424, 5.722], [7.494, 7.377, 9.573], [9.308, 1.839, 7.738], [3.801, 3.764, 13.86], [8.669, 7.242, 10.683], [2.652, 3.552, 14.982], [0.666, 5.363, 5.281], [6.073, 1.426, 6.404], [3.725, 6.947, 6.586], [9.153, 5.271, 6.555], [5.13, 4.514, 8.395], [2.13, 2.573, 11.142], [2.185, 4.176, 11.338], [10.303, 4.247, 6.096], [4.221, 5.457, 6.129], [9.927, 3.236, 9.906], [1.052, 9.254, 9.533], [10.306, 8.175, 12.638], [6.292, 4.759, 9.508], [3.804, 10.355, 7.988], [8.02, 0.852, 18.943], [2.442, 7.147, 5.65], [4.506, 8.368, 6.349], [0.769, 9.697, 7.986], [0.193, 8.203, 5.887], [8.475, 5.58, 14.116], [6.069, 0.181, 17.162], [7.91, 7.113, 8.05], [4.909, 0.551, 8.938], [5.906, 8.183, 16.286], [7.689, 4.542, 8.621], [3.901, 1.656, 9.619], [3.37, 6.848, 8.183], [7.254, 1.688, 12.782], [0.88, 4.806, 12.108], [9.312, 8.542, 11.452], [0.837, 6.673, 24.28], [0.828, 2.67, 22.712], [0.837, 5.196, 22.897], [4.335, 1.419, 24.293], [10.068, 1.406, 20.074], [2.648, 10.367, 19.332], [2.586, 5.522, 24.713], [0.936, 2.685, 20.669], [10.113, 5.2, 14.426], [3.371, 8.913, 12.743], [6.084, 4.082, 23.186], [6.087, 0.27, 24.719], [0.833, 1.416, 24.292], [7.833, 10.449, 22.898], [7.488, 8.771, 18.898], [2.707, 3.886, 21.041], [2.59, 9.131, 21.051], [1.742, 1.04, 17.874], [6.083, 5.058, 19.348], [4.447, 2.421, 20.594], [7.835, 6.672, 24.283], [4.331, 7.919, 22.705], [0.835, 10.451, 22.891], [9.404, 5.024, 19.243], [2.584, 2.712, 24.667], [7.83, 2.672, 22.707], [0.829, 9.354, 19.011], [10.038, 0.533, 18.083], [6.087, 7.962, 24.66], [7.834, 1.42, 24.291], [4.336, 10.447, 22.904], [2.585, 4.08, 23.191], [9.594, 3.769, 21.055], [6.232, 1.335, 20.692], [2.526, 1.372, 20.679], [2.326, 6.725, 20.298], [6.084, 9.334, 23.188], [9.584, 9.336, 23.177], [6.229, 10.352, 19.216], [2.761, 5.051, 19.292], [8.034, 7.009, 14.51], [4.335, 6.666, 24.288], [2.578, 7.965, 24.658], [9.577, 2.716, 24.669], [7.83, 7.922, 22.698], [0.709, 8.088, 20.599], [4.431, 6.294, 18.951], [9.586, 5.527, 24.711], [4.334, 5.196, 22.897], [5.993, 5.161, 16.984], [9.585, 7.967, 24.648], [4.334, 7.737, 20.522], [4.331, 2.668, 22.708], [2.583, 9.333, 23.183], [0.856, 4.046, 19.11], [7.948, 9.49, 11.74], [7.734, 6.235, 19.007], [6.034, 9.101, 20.988], [7.799, 7.729, 20.555], [9.586, 0.272, 24.708], [6.085, 5.52, 24.711], [9.466, 9.039, 21.098], [4.215, 9.027, 18.959], [8.084, 2.231, 20.468], [2.58, 0.27, 24.712], [6.05, 6.563, 20.798], [7.834, 5.199, 22.895], [0.837, 7.921, 22.694], [6.082, 2.713, 24.662], [9.583, 4.084, 23.192], [5.951, 3.881, 21.022], [4.392, 1.042, 18.994], [9.797, 6.633, 20.36], [8.178, 2.734, 11.248], [1.98, 7.534, 12.801], [9.288, 9.879, 16.68], [4.362, 3.689, 18.964], [2.377, 6.865, 14.636], [6.667, 10.136, 14.651], [9.796, 5.65, 17.403], [4.362, 2.301, 13.578], [4.008, 6.739, 16.369], [7.809, 3.694, 19.124], [8.324, 7.684, 16.838], [8.243, 1.433, 15.039], [5.03, 0.224, 12.918], [3.989, 1.805, 16.698], [2.094, 10.311, 10.314], [2.473, 5.242, 17.353], [4.217, 10.202, 15.441], [6.151, 2.669, 15.936], [0.691, 4.015, 16.375], [9.926, 2.741, 13.288]]}, "structure_after_r2SCAN": {"cell_angstrom": [10.5, 10.5, 30.0], "elements": "O Si O O O Si Si Si Si O O Si O O Si O O Si O O O Si O O O O O Si Si Si O O O O O Si O Si O Si O O O Si Si O O O Si Si O O Si O Si O O O O O O Si O O Si O O O O O O Si Hf O O Hf O Hf O Hf O O Hf O Hf O O O O O Hf Hf Hf O O Hf O O O Hf O Hf O Hf O O O O Hf Hf Hf Hf O Hf O O O Hf O O O O O Hf O Hf O O O O Hf O O O O Hf O O O O O Hf O O O Ce Ce O O O O O O Ac O Ac Ac Ac Ac O O O O Ac O", "tags": "000101101000011110101101111000110100010111000001100111101000011001010111222211211122221111112221221122221111221112222112212122111112211121222211111111111111111111111", "positions_angstrom": [[9.705, 2.914, 5.363], [5.353, 4.503, 6.774], [2.316, 9.972, 5.888], [6.262, 3.736, 10.708], [0.91, 6.389, 7.703], [9.964, 4.449, 12.929], [7.265, 10.157, 10.355], [0.956, 6.766, 6.104], [5.994, 4.642, 15.639], [6.154, 0.969, 7.969], [7.594, 1.298, 5.801], [10.492, 2.656, 8.513], [0.578, 3.699, 7.418], [7.08, 8.918, 9.35], [2.317, 1.422, 9.993], [2.194, 5.052, 9.906], [1.599, 7.696, 9.803], [9.18, 1.547, 6.139], [5.608, 0.02, 10.347], [6.654, 5.392, 6.394], [3.212, 4.656, 12.381], [5.51, 10.027, 15.872], [1.204, 1.643, 8.891], [10.135, 9.399, 10.3], [8.501, 5.114, 12.452], [8.047, 0.964, 9.973], [9.539, 2.628, 16.852], [7.882, 5.614, 7.4], [3.874, 9.891, 6.424], [2.011, 6.292, 8.889], [4.801, 5.047, 14.521], [6.291, 6.342, 9.956], [5.508, 2.968, 6.257], [7.437, 4.699, 14.846], [10.183, 0.298, 5.79], [0.75, 9.684, 6.353], [4.953, 0.424, 5.722], [7.482, 7.38, 9.57], [9.308, 1.839, 7.738], [3.674, 4.003, 13.846], [8.681, 7.268, 10.648], [2.51, 3.877, 14.962], [0.666, 5.363, 5.281], [6.073, 1.426, 6.404], [3.725, 6.947, 6.586], [9.153, 5.271, 6.555], [5.13, 4.514, 8.395], [2.087, 2.582, 11.147], [2.058, 4.195, 11.314], [10.303, 4.247, 6.096], [4.221, 5.457, 6.129], [9.936, 3.261, 9.888], [1.041, 9.267, 9.533], [10.278, 8.209, 12.621], [6.291, 4.755, 9.511], [3.804, 10.355, 7.988], [7.754, 1.449, 18.839], [2.442, 7.147, 5.65], [4.506, 8.368, 6.349], [0.769, 9.697, 7.986], [0.193, 8.203, 5.887], [8.285, 5.81, 13.981], [5.804, 0.608, 17.036], [7.91, 7.113, 8.05], [4.909, 0.551, 8.938], [5.784, 8.529, 16.351], [7.689, 4.542, 8.621], [3.888, 1.653, 9.624], [3.37, 6.848, 8.183], [7.109, 1.721, 12.659], [0.73, 4.845, 12.009], [9.286, 8.572, 11.44], [0.574, 7.292, 24.157], [0.565, 3.29, 22.589], [0.573, 5.815, 22.773], [4.072, 2.038, 24.17], [9.807, 1.998, 19.996], [2.406, 10.97, 19.252], [2.323, 6.141, 24.589], [0.675, 3.296, 20.551], [9.915, 5.385, 14.295], [3.421, 8.857, 12.686], [5.821, 4.701, 23.063], [5.823, 0.89, 24.596], [0.57, 2.035, 24.169], [7.569, 11.068, 22.775], [7.292, 9.37, 18.784], [2.425, 4.508, 20.941], [2.33, 9.757, 20.95], [1.482, 1.588, 17.772], [5.826, 5.658, 19.203], [4.19, 3.038, 20.455], [7.572, 7.291, 24.16], [4.068, 8.539, 22.582], [0.572, 11.07, 22.768], [9.14, 5.588, 19.093], [2.32, 3.332, 24.544], [7.567, 3.291, 22.584], [0.591, 9.925, 18.902], [9.8, 1.066, 18.039], [5.824, 8.581, 24.537], [7.571, 2.04, 24.168], [4.072, 11.066, 22.781], [2.322, 4.7, 23.068], [9.33, 4.382, 20.933], [5.971, 1.952, 20.581], [2.269, 1.998, 20.562], [2.108, 7.34, 20.241], [5.821, 9.953, 23.065], [9.321, 9.956, 23.054], [5.99, 10.936, 19.113], [2.512, 5.683, 19.186], [7.885, 7.267, 14.328], [4.072, 7.286, 24.164], [2.315, 8.584, 24.535], [9.314, 3.336, 24.546], [7.567, 8.541, 22.575], [0.466, 8.675, 20.487], [4.183, 6.899, 18.822], [9.323, 6.146, 24.587], [4.071, 5.815, 22.774], [5.801, 5.666, 16.865], [9.322, 8.586, 24.525], [4.088, 8.334, 20.389], [4.068, 3.287, 22.584], [2.32, 9.952, 23.06], [0.613, 4.632, 18.994], [7.93, 9.504, 11.714], [7.498, 6.819, 18.882], [5.787, 9.715, 20.867], [7.57, 8.324, 20.407], [9.323, 0.892, 24.585], [5.822, 6.14, 24.588], [9.226, 9.635, 20.985], [3.95, 9.629, 18.856], [7.812, 2.834, 20.348], [2.317, 0.889, 24.588], [5.808, 7.175, 20.659], [7.571, 5.818, 22.772], [0.574, 8.54, 22.571], [5.818, 3.332, 24.539], [9.32, 4.703, 23.068], [5.691, 4.5, 20.9], [4.149, 1.631, 18.888], [9.583, 7.24, 20.156], [8.146, 2.704, 11.229], [1.946, 7.562, 12.62], [9.056, 10.457, 16.582], [4.076, 4.315, 18.863], [2.11, 6.896, 14.44], [6.478, 10.384, 14.622], [9.509, 6.105, 17.234], [4.221, 2.503, 13.695], [3.804, 7.189, 16.164], [7.538, 4.273, 19.0], [8.175, 8.156, 16.664], [7.954, 1.811, 15.148], [4.879, 0.386, 12.861], [3.7, 2.055, 16.46], [2.082, 10.318, 10.319], [2.137, 5.986, 17.29], [3.982, 10.29, 15.362], [5.886, 3.101, 16.028], [0.546, 4.469, 16.341], [9.718, 2.903, 13.18]]}, "run_times": ["melt and quench of 2 cells with the learned potential PET-MAD, 64 runs (165 atoms): 2,107 to 7,137 s each on 4 vCPUs (AMD EPYC, Intel Xeon).", "r²SCAN relaxation, 128 runs (165 atoms): 450 to 18,720 s each on 16 vCPUs (AMD EPYC, Intel Xeon).", "HSE06 single point, 4 runs (165 atoms): 809 to 3,202 s each on 16 vCPUs (AMD EPYC, Intel Xeon)."]}